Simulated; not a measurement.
{"series": "Guests put into the same voids of amorphous Zr₆₁Ni₃₉, in which only the guest changes", "guest": "Al", "host": "amorphous Zr₆₁Ni₃₉", "what": "One extra Al atom, put in turn into each cell's roomiest void and the roomiest that lies 4.5 Å or more from that, and the lowest way that was found out of the place in which it comes to rest. That can be the site of a host atom, which it has pushed away. These are single hops, often uphill or with neighbours moving too, and not a path across the film.", "method": "Plane-wave PAW DFT in our DFT code, in neutral cells at the host's own lattice, with a Gaussian smearing of 0.1 eV and no vibrational terms. r²SCAN relaxed the atoms to about 0.025 eV/Å, and ran climbing-image elastic bands to 0.06, at the one k-point (¼, ¼, ¼) and without the program's default test that a top has only one unstable direction. Its energies are single points with a search for lower electronic states, on a shifted 2×2×2 mesh, with a smooth cutoff centred on 510 eV, and are extrapolated to no smearing. PBEsol and RPBE have the same structures, scaled to the host's volume in that functional, with no relaxation or search of their own, so a very low barrier can come out negative. They start from r²SCAN's state, or for a foreign guest from V to Ni afresh, with a moment on it.", "search": "The learned potential PET-MAD-S 1.6 let the guest fall, up to six times, to any lower state that it found within 2 Å or behind a barrier under 0.3 eV. It then pulled it in up to 16 directions until it rested in a well 2 Å or more away, and relaxed up to six of those paths. r²SCAN ran up to four of the lowest. From r²SCAN's start, the learned potential PET-MAD then made bands to up to 32 points around the guest, and r²SCAN ran up to three of the lowest. Where r²SCAN met a lower start, both searches proposed again from there, for up to six rounds in all. r²SCAN's lowest band from the last start that moves the guest 1.8 Å or more is given, with any that ends in a well preferred.", "definitions": "The solution energy is the cell's with the guest, less the host's and that of an atom of the guest's element. Where the host relaxed to a lower state once the guest was taken out, that state is the reference (host_settled_by_eV). The barrier is the path's top over its start, and the top over the element is the sum of those two. Any settling of the glass along the path counts in its top and end. An element's reference is its crystal, relaxed in each functional: face-centred cubic Al. A rate is (kT/h) exp(−barrier/kT), with that prefactor assumed, for a guest that is already at the start. It ignores the hop back, and so is no rate of diffusion. Neighbours lie within 0.45 Å of the sum of the two covalent radii. Charges and volumes are Bader's, and are null where the program warned of unstable basins at or beside the guest, and for Be, whose charges proved erratic. Moments are Hirshfeld's, and in a host that is otherwise no magnet a small one on the cell alone may be an artefact. atoms_near lists those within 3.6 Å of the guest, by their x, y and z from it in Å. band is at the one k-point, and gives each image's distance of the guest from its start in Å, and its energy in eV. Of the other bands, an unfinished one was usually stopped as too high, so its top is no saddle, and one to no well ends under 0.05 eV below its top. band's_warnings are the program's own codes. estimated_change_at_a_relaxed_volume_eV comes from the pressures and the bulk modulus, and isn't included in any value.", "lab_check": "This missed its check. In 16 scored cases in glasses of metals alone, the main method's mean barrier was on average 48% from the measured activation energy of diffusion (Hahn et al., 1987; Dörner and Mehrer, 1991; Sharma et al., 1994; Faupel et al., 2003; Rigoni et al., 2024), and too low in all, where our mark was 20%. So these single hops' barriers and rates shouldn't be taken for those of long-range diffusion. Changes between guests in one glass were off by a mean of 0.18 eV, or 65% of their measured size, and 8 of the 8 over 0.3 eV had the right sign. Ag's mean barrier in CuZr was 32% over a doubtful measurement that we had set aside beforehand. No solution energy was checked.", "known_errors": "Sites differ, so in nitrides and carbides a case's mean solution energy has a standard error of about 0.24 eV (34% of its typical size), and its mean barrier one of 0.23 eV (18%). In other hosts those are 0.16 eV (26%) and 0.18 eV (16%). A missed path leaves a barrier too high, and a missed site leaves a solution energy too high and usually its barrier too low. A settling of the glass that no run exposed counts as binding, and leaves a solution energy too low. The later rounds of the search lowered the first round's top by over 0.1 eV in 161 of 791 voids. In 5% of hops the motion across the top is chiefly the host's, so the barrier of the guest's own step may differ. In 15 cases, a search twice as hard from another seed moved 90 solution energies by a mean of 0.24 eV (31% of their mean size): 22 down and 14 up by over 0.1 eV, and at worst by 2.0. It moved 88 barriers by a mean of 0.29 eV (22% of their mean size): 22 down and 24 up by over 0.1 eV, and at worst by 2.5. It moved those 15 cases' mean barriers by a mean of 0.16 eV (12% of their mean size). Going from the one k-point to the mesh moved 1309 barriers of voids and vacancies by a mean of 0.05 eV (5% of their mean size), and a 3×3×3 mesh then moved 16 voids' barriers by a mean of 0.02 eV (1% of their mean size). VASP's r²SCAN, on the same structures, differed from 23 barriers by a mean of 0.005 eV (0.5% of their mean size). The test of a top's order left 13 voids' barriers unchanged, 12 of them in metallic glasses. Three more, in trial cells of nitrides, gave no comparison, as the repeat found a lower start. No larger cell was tried.", "the_host": {"cells": "3 periodic cells with no surface, chosen from four or five for a low energy and no strong Bragg peak, though so small a cell can be partly ordered or demixed. Learned potentials quenched them from the melt (NEP89, under 1 GPa, at about 1 and 2 K/ps). The learned PET-MAD-S 1.6 annealed each briefly and kept whichever of 530 or more local disturbances, swaps of unlike atoms among them, lowered it, and r²SCAN relaxed it to about zero stress. Such a glass can still settle further, and a deposited film can be more porous, less pure or crystalline.", "atoms_in_a_cell": {"Ni": 39, "Zr": 61}, "in_r²SCAN_without_spin": {"density_g_cm3": 7.21, "one_cell's_rough_bulk_modulus_GPa": 120, "states_at_the_Fermi_level_per_eV_and_atom": 0.94}}, "over_the_voids": {"solution_energy_eV": {"count": 6, "mean": {"r²SCAN": -0.55, "PBEsol": -0.52, "RPBE": -0.51}, "r²SCAN's_range": [-1.18, 0.38], "r²SCAN's_standard_error": 0.23, "methods'_agreement_beyond_0.05_eV": {"on_each_member's_sign": {"agree": 5, "disagree": 0, "too_close_to_tell": 1}, "on_each_pair's_order": {"agree": 13, "disagree": 1, "too_close_to_tell": 1}}}, "barrier_eV": {"count": 6, "mean": {"r²SCAN": 0.88, "PBEsol": 0.87, "RPBE": 0.81}, "r²SCAN's_range": [0.6, 1.15], "r²SCAN's_standard_error": 0.09, "methods'_agreement_beyond_0.05_eV": {"on_each_member's_sign": {"agree": 6, "disagree": 0}, "on_each_pair's_order": {"agree": 12, "disagree": 0, "too_close_to_tell": 3}}}, "top_over_the_element_eV": {"count": 6, "mean": {"r²SCAN": 0.33, "PBEsol": 0.36, "RPBE": 0.3}, "r²SCAN's_range": [-0.09, 0.98], "r²SCAN's_standard_error": 0.16, "methods'_agreement_beyond_0.05_eV": {"on_each_member's_sign": {"agree": 5, "disagree": 0, "too_close_to_tell": 1}, "on_each_pair's_order": {"agree": 14, "disagree": 0, "too_close_to_tell": 1}}}}, "voids": [{"cell": 1, "solution_energy_eV": {"r²SCAN": -0.19, "PBEsol": -0.05, "RPBE": -0.02}, "barrier_eV": {"r²SCAN": 0.76, "PBEsol": 0.69, "RPBE": 0.62}, "top_over_the_element_eV": {"r²SCAN": 0.57, "PBEsol": 0.64, "RPBE": 0.6}, "end_over_start_eV": {"r²SCAN": 0.43, "PBEsol": 0.31, "RPBE": 0.29}, "log10_of_the_hop's_rate_per_s": {"100 °C": {"r²SCAN": 2.7, "PBEsol": 3.6, "RPBE": 4.5, "spread": 1.8}, "400 °C": {"r²SCAN": 7.5, "PBEsol": 8.0, "RPBE": 8.5, "spread": 1.0}}, "in_r²SCAN": {"start's_distance_from_the_void_Å": 2.0, "at_the_start": {"neighbours": {"Ni": {"count": 5, "shortest_Å": 2.41, "mean_Å": 2.52}, "Zr": {"count": 7, "shortest_Å": 2.76, "mean_Å": 3.0}}, "charge_e": 0.95, "volume_Å³": 10.8, "moment_μB": 0.0, "atoms_near": "Ni 1.89 1.31 -0.71; Ni 1.54 -1.21 -1.41; Ni -1.50 -1.48 1.36; Ni -2.52 -0.27 -0.60; Ni 0.64 -0.70 2.51; Zr -1.89 1.17 1.64; Zr -0.87 -1.93 -2.07; Zr 0.53 -2.79 0.84; Zr 2.86 -0.49 0.75; Zr -1.37 2.56 -1.00; Zr 0.43 0.82 -2.96; Zr 1.10 1.84 2.27"}, "host_atoms_displaced_over_1_Å_at_the_start": {"Ni": 3, "Zr": 1}, "rise_in_the_cell's_pressure_on_insertion_GPa": 1.16, "estimated_change_at_a_relaxed_volume_eV": {"solution_energy": -0.06, "barrier": 0.0}, "at_the_top": {"neighbours": {"Ni": {"count": 3, "shortest_Å": 2.33, "mean_Å": 2.35}, "Zr": {"count": 6, "shortest_Å": 2.65, "mean_Å": 2.86}}, "charge_e": null, "moment_μB": 0.0, "atoms_near": "Ni 1.86 1.39 0.13; Ni -2.25 -0.30 0.54; Ni 2.04 -1.08 -0.53; Zr -0.26 -2.13 -1.56; Zr -0.70 0.82 2.42; Zr 0.94 0.93 -2.39; Zr -0.75 2.78 -0.06; Zr -2.29 0.72 -1.92; Zr 0.90 -2.55 1.67"}, "moving_most_across_the_top": "the guest", "at_the_end": {"neighbours": {"Ni": {"count": 3, "shortest_Å": 2.43, "mean_Å": 2.54}, "Zr": {"count": 8, "shortest_Å": 2.83, "mean_Å": 3.04}}, "charge_e": null, "moment_μB": 0.0}, "jump_Å": 2.43, "neighbours_left_behind": 5, "other_atoms_that_moved_over_1_Å": ["Zr 1.9", "Ni 1.7", "Zr 1.4", "Ni 1.3", "Ni 1.2"], "band": [[0.0, 0.0], [0.1, 0.17], [0.2, 0.33], [0.7, 0.67], [1.1, 0.83], [1.5, 0.77], [1.7, 0.7], [1.9, 0.66], [2.1, 0.65], [2.3, 0.52], [2.4, 0.43]], "other_bands'_tops_eV": ["0.87", "1.08", "1.08 (unfinished)", "1.61 (unfinished)", "1.70 (unfinished)", "1.70 (unfinished)"], "moved_with_spin": false, "rise_in_the_cell's_pressure_from_start_to_top_GPa": -0.01}}, {"cell": 1, "solution_energy_eV": {"r²SCAN": 0.38, "PBEsol": 0.34, "RPBE": 0.36}, "barrier_eV": {"r²SCAN": 0.6, "PBEsol": 0.68, "RPBE": 0.57}, "top_over_the_element_eV": {"r²SCAN": 0.98, "PBEsol": 1.02, "RPBE": 0.93}, "end_over_start_eV": {"r²SCAN": -0.63, "PBEsol": -0.44, "RPBE": -0.53}, "log10_of_the_hop's_rate_per_s": {"100 °C": {"r²SCAN": 4.8, "PBEsol": 3.7, "RPBE": 5.2, "spread": 1.5}, "400 °C": {"r²SCAN": 8.7, "PBEsol": 8.0, "RPBE": 8.9, "spread": 0.9}}, "in_r²SCAN": {"start's_distance_from_the_void_Å": 1.8, "at_the_start": {"neighbours": {"Ni": {"count": 3, "shortest_Å": 2.41, "mean_Å": 2.53}, "Zr": {"count": 7, "shortest_Å": 2.74, "mean_Å": 2.96}}, "charge_e": 0.14, "volume_Å³": 15.3, "moment_μB": 0.0, "atoms_near": "Ni 0.47 -2.19 0.88; Ni 0.29 2.11 -1.13; Zr -1.07 -0.25 2.51; Zr -1.47 0.30 -2.33; Ni -2.75 -0.32 0.31; Zr 0.98 2.19 1.64; Zr 0.96 -2.21 -1.77; Zr 2.96 -0.09 -0.41; Zr -2.01 2.24 0.59; Zr -1.83 -2.66 -0.33; Zr 2.07 -1.11 2.54"}, "host_atoms_displaced_over_1_Å_at_the_start": {"Ni": 2, "Zr": 1}, "rise_in_the_cell's_pressure_on_insertion_GPa": 0.92, "estimated_change_at_a_relaxed_volume_eV": {"solution_energy": -0.04, "barrier": -0.05}, "at_the_top": {"neighbours": {"Ni": {"count": 2, "shortest_Å": 2.4, "mean_Å": 2.42}, "Zr": {"count": 7, "shortest_Å": 2.71, "mean_Å": 2.91}}, "charge_e": -0.09, "volume_Å³": 16.6, "moment_μB": 0.0, "atoms_near": "Ni 0.20 2.36 -0.36; Ni -0.92 -2.04 0.97; Zr -1.59 0.80 2.04; Zr 0.12 -0.08 -2.73; Zr 1.73 -2.20 0.43; Zr 2.62 1.03 -0.33; Zr -2.49 -1.33 -0.85; Zr 1.59 -0.10 2.69; Zr -1.87 1.91 -1.71; Ni -0.34 -3.21 -1.33"}, "moving_most_across_the_top": "the guest", "at_the_end": {"neighbours": {"Ni": {"count": 2, "shortest_Å": 2.37, "mean_Å": 2.39}, "Zr": {"count": 8, "shortest_Å": 2.76, "mean_Å": 2.93}}, "charge_e": 0.28, "volume_Å³": 14.0, "moment_μB": 0.0}, "jump_Å": 4.48, "neighbours_left_behind": 7, "other_atoms_that_moved_over_1_Å": ["Ni 1.9", "Ni 1.5", "Ni 1.5", "Zr 1.4", "Zr 1.2", "Zr 1.0"], "band": [[0.0, 0.0], [0.5, 0.13], [0.7, 0.21], [0.7, 0.48], [1.3], [2.0, 0.1], [2.5, -0.01], [3.3, 0.39], [4.0, 0.22], [4.3, -0.18], [4.5, -0.63]], "other_bands'_tops_eV": ["0.82", "0.94", "1.22", "1.01 (unfinished)", "1.33 (unfinished)"], "moved_with_spin": false, "rise_in_the_cell's_pressure_from_start_to_top_GPa": 0.48}}, {"cell": 2, "solution_energy_eV": {"r²SCAN": -0.78, "PBEsol": -0.91, "RPBE": -0.91}, "barrier_eV": {"r²SCAN": 0.91, "PBEsol": 1.0, "RPBE": 0.9}, "top_over_the_element_eV": {"r²SCAN": 0.13, "PBEsol": 0.1, "RPBE": 0.0}, "end_over_start_eV": {"r²SCAN": 0.5, "PBEsol": 0.57, "RPBE": 0.54}, "log10_of_the_hop's_rate_per_s": {"100 °C": {"r²SCAN": 0.6, "PBEsol": -0.7, "RPBE": 0.7, "spread": 1.4}, "400 °C": {"r²SCAN": 6.3, "PBEsol": 5.6, "RPBE": 6.4, "spread": 0.8}}, "in_r²SCAN": {"start's_distance_from_the_void_Å": 0.6, "at_the_start": {"neighbours": {"Ni": {"count": 3, "shortest_Å": 2.61, "mean_Å": 2.7}, "Zr": {"count": 8, "shortest_Å": 2.69, "mean_Å": 2.96}}, "charge_e": null, "moment_μB": 0.0, "atoms_near": "Ni -1.38 1.16 1.89; Ni -1.32 -2.25 0.52; Zr -1.05 -1.14 -2.19; Zr 0.12 -1.15 2.51; Ni 0.74 1.66 -2.18; Zr -1.58 1.90 -1.41; Zr 0.70 2.51 1.17; Zr 2.87 -0.11 0.48; Zr 1.88 -0.62 -2.43; Zr -3.20 -0.23 0.20; Zr 1.50 -2.90 0.05"}, "host_atoms_displaced_over_1_Å_at_the_start": {"Ni": 1, "Zr": 2}, "rise_in_the_cell's_pressure_on_insertion_GPa": 0.84, "estimated_change_at_a_relaxed_volume_eV": {"solution_energy": -0.04, "barrier": -0.06}, "at_the_top": {"neighbours": {"Ni": {"count": 1, "shortest_Å": 2.27, "mean_Å": 2.27}, "Zr": {"count": 8, "shortest_Å": 2.71, "mean_Å": 2.9}}, "charge_e": -0.55, "volume_Å³": 19.3, "moment_μB": 0.0, "atoms_near": "Ni -1.12 -0.33 -1.95; Zr 2.28 1.39 0.51; Zr -2.69 0.54 0.14; Zr -0.28 1.07 2.55; Zr 0.92 -2.33 -1.36; Zr 1.96 -1.53 1.50; Zr -0.82 2.84 0.15; Zr -1.84 -2.39 -0.23; Zr 1.75 0.86 -2.57"}, "moving_most_across_the_top": "Ni, 2.3 Å from the guest", "at_the_end": {"neighbours": {"Ni": {"count": 1, "shortest_Å": 2.37, "mean_Å": 2.37}, "Zr": {"count": 9, "shortest_Å": 2.75, "mean_Å": 3.0}}, "charge_e": null, "moment_μB": 0.0}, "jump_Å": 2.74, "neighbours_left_behind": 5, "other_atoms_that_moved_over_1_Å": ["Ni 2.1", "Zr 1.3"], "band": [[0.0, 0.0], [0.1, 0.03], [0.7, 0.22], [1.0, 0.35], [1.5, 0.6], [1.8, 0.76], [2.2, 0.82], [2.4, 0.75], [2.6, 0.59], [2.7, 0.45], [2.7, 0.39]], "other_bands'_tops_eV": ["0.82", "0.82", "0.84", "0.84", "1.20", "1.60 (unfinished)"], "moved_with_spin": false, "rise_in_the_cell's_pressure_from_start_to_top_GPa": 0.54}}, {"cell": 2, "solution_energy_eV": {"r²SCAN": -0.6, "PBEsol": -0.69, "RPBE": -0.73}, "barrier_eV": {"r²SCAN": 0.76, "PBEsol": 0.8, "RPBE": 0.78}, "top_over_the_element_eV": {"r²SCAN": 0.16, "PBEsol": 0.11, "RPBE": 0.05}, "end_over_start_eV": {"r²SCAN": 0.63, "PBEsol": 0.65, "RPBE": 0.66}, "log10_of_the_hop's_rate_per_s": {"100 °C": {"r²SCAN": 2.6, "PBEsol": 2.1, "RPBE": 2.4, "spread": 0.5}, "400 °C": {"r²SCAN": 7.5, "PBEsol": 7.1, "RPBE": 7.3, "spread": 0.4}}, "in_r²SCAN": {"start's_distance_from_the_void_Å": 1.2, "at_the_start": {"neighbours": {"Ni": {"count": 2, "shortest_Å": 2.51, "mean_Å": 2.54}, "Zr": {"count": 8, "shortest_Å": 2.81, "mean_Å": 2.96}}, "charge_e": -0.31, "volume_Å³": 17.8, "moment_μB": 0.0, "atoms_near": "Ni -1.01 -2.27 -0.37; Ni 2.01 0.19 1.60; Zr 0.66 -2.07 1.78; Zr -1.03 2.21 -1.56; Zr -2.76 0.76 0.71; Zr -0.25 -0.85 -2.81; Zr 2.16 1.02 -1.76; Zr 1.34 2.57 0.76; Zr -0.45 0.52 2.94; Zr 2.40 -1.69 -0.89; Ni -1.10 2.76 1.47"}, "host_atoms_displaced_over_1_Å_at_the_start": {"Ni": 1, "Zr": 1}, "rise_in_the_cell's_pressure_on_insertion_GPa": 0.98, "estimated_change_at_a_relaxed_volume_eV": {"solution_energy": -0.05, "barrier": -0.02}, "at_the_top": {"neighbours": {"Ni": {"count": 1, "shortest_Å": 2.47, "mean_Å": 2.47}, "Zr": {"count": 6, "shortest_Å": 2.7, "mean_Å": 2.79}}, "charge_e": null, "moment_μB": 0.0, "atoms_near": "Ni 0.21 -2.45 -0.11; Zr -1.24 1.53 1.84; Zr -1.65 -1.41 -1.61; Zr 0.69 2.51 -0.80; Zr 2.23 -1.25 1.18; Zr 1.56 -0.94 -2.22; Zr -0.90 -1.77 2.13; Zr -0.79 1.21 -3.22"}, "moving_most_across_the_top": "the guest", "at_the_end": {"neighbours": {"Ni": {"count": 1, "shortest_Å": 2.52, "mean_Å": 2.52}, "Zr": {"count": 9, "shortest_Å": 2.66, "mean_Å": 2.95}}, "charge_e": -0.81, "volume_Å³": 20.6, "moment_μB": 0.0}, "jump_Å": 2.54, "neighbours_left_behind": 5, "other_atoms_that_moved_over_1_Å": ["Ni 1.8", "Zr 1.7", "Zr 1.0"], "band": [[0.0, 0.0], [0.2, 0.06], [0.4, 0.21], [0.8, 0.42], [1.1, 0.52], [1.5, 0.63], [1.9, 0.68], [2.2, 0.66], [2.4, 0.63], [2.5, 0.6]], "other_bands'_tops_eV": ["0.68", "0.76", "0.73 (to no well)", "1.02 (unfinished)", "1.08 (unfinished)"], "moved_with_spin": false, "rise_in_the_cell's_pressure_from_start_to_top_GPa": 0.15}}, {"cell": 3, "took_the_site_of_a_host_atom": "Ni", "doubts": ["Some of these results are doubtful; see the notes after them."], "solution_energy_eV": {"r²SCAN": -1.18, "PBEsol": -1.09, "RPBE": -1.04}, "barrier_eV": {"r²SCAN": 1.1, "PBEsol": 0.97, "RPBE": 0.94}, "top_over_the_element_eV": {"r²SCAN": -0.09, "PBEsol": -0.12, "RPBE": -0.1}, "end_over_start_eV": {"r²SCAN": 0.12, "PBEsol": 0.09, "RPBE": 0.09}, "log10_of_the_hop's_rate_per_s": {"100 °C": {"r²SCAN": -1.9, "PBEsol": -0.2, "RPBE": 0.2, "spread": 2.1}, "400 °C": {"r²SCAN": 4.9, "PBEsol": 5.9, "RPBE": 6.1, "spread": 1.2}}, "host_settled_by_eV": {"r²SCAN": 0.26}, "in_r²SCAN": {"start's_distance_from_the_void_Å": 2.4, "at_the_start": {"neighbours": {"Ni": {"count": 2, "shortest_Å": 2.36, "mean_Å": 2.37}, "Zr": {"count": 8, "shortest_Å": 2.72, "mean_Å": 2.96}}, "charge_e": -0.06, "volume_Å³": 16.3, "moment_μB": 0.0, "atoms_near": "Ni -0.70 -2.14 0.72; Ni -1.13 1.20 -1.70; Zr 1.82 1.07 -1.72; Zr -0.72 -0.20 2.74; Zr 2.38 0.18 1.68; Zr -2.59 -1.14 -0.85; Zr 0.04 -1.12 -2.81; Zr 2.04 -2.12 -0.73; Zr 0.96 2.79 0.78; Zr -2.45 1.79 0.61"}, "host_atoms_displaced_over_1_Å_at_the_start": {"Ni": 2}, "rise_in_the_cell's_pressure_on_insertion_GPa": 1.03, "estimated_change_at_a_relaxed_volume_eV": {"solution_energy": -0.06, "barrier": -0.01}, "at_the_top": {"neighbours": {"Ni": {"count": 3, "shortest_Å": 2.46, "mean_Å": 2.62}, "Zr": {"count": 8, "shortest_Å": 2.87, "mean_Å": 3.05}}, "charge_e": -0.04, "volume_Å³": 17.4, "moment_μB": 0.0, "atoms_near": "Ni -2.25 0.59 0.81; Ni -1.00 1.85 -1.53; Ni -1.06 -1.72 1.96; Zr -0.63 0.95 2.64; Zr 2.46 -1.18 -0.99; Zr 0.13 -0.32 -2.98; Zr 1.60 1.94 -1.71; Zr 0.19 -3.04 -0.15; Zr -2.78 -0.28 -1.38; Zr 2.45 1.31 1.59; Zr 1.76 -1.53 2.19; Ni -1.46 -2.26 -2.10"}, "moving_most_across_the_top": "Ni, 2.5 Å from the guest", "at_the_end": {"neighbours": {"Ni": {"count": 3, "shortest_Å": 2.33, "mean_Å": 2.45}, "Zr": {"count": 7, "shortest_Å": 2.75, "mean_Å": 2.97}}, "charge_e": 0.44, "volume_Å³": 13.6, "moment_μB": 0.0}, "jump_Å": 2.22, "neighbours_left_behind": 6, "other_atoms_that_moved_over_1_Å": ["Ni 2.5"], "band": [[0.0, 0.0], [0.1, 0.18], [0.5, 0.58], [0.7, 0.81], [1.0, 0.91], [1.1, 1.11], [1.1, 0.66], [1.6, 1.0], [1.9, 0.94], [2.0, 0.81], [2.2, 0.08]], "other_bands'_tops_eV": ["1.16", "1.19"], "proposed_paths_that_gave_no_band": 1, "moved_with_spin": false, "rise_in_the_cell's_pressure_from_start_to_top_GPa": 0.05}, "notes_on_the_results": {"doubts": ["The motion across the top is chiefly that of other atoms, so the barrier of the hopping atom's own step may differ."]}}, {"cell": 3, "took_the_site_of_a_host_atom": "Ni", "solution_energy_eV": {"r²SCAN": -0.94, "PBEsol": -0.7, "RPBE": -0.7}, "barrier_eV": {"r²SCAN": 1.15, "PBEsol": 1.09, "RPBE": 1.03}, "top_over_the_element_eV": {"r²SCAN": 0.21, "PBEsol": 0.39, "RPBE": 0.33}, "end_over_start_eV": {"r²SCAN": 0.93, "PBEsol": 0.87, "RPBE": 0.84}, "log10_of_the_hop's_rate_per_s": {"100 °C": {"r²SCAN": -2.7, "PBEsol": -1.8, "RPBE": -1.0, "spread": 1.7}, "400 °C": {"r²SCAN": 4.5, "PBEsol": 5.0, "RPBE": 5.4, "spread": 0.9}}, "in_r²SCAN": {"start's_distance_from_the_void_Å": 2.0, "at_the_start": {"neighbours": {"Ni": {"count": 1, "shortest_Å": 2.51, "mean_Å": 2.51}, "Zr": {"count": 9, "shortest_Å": 2.86, "mean_Å": 3.03}}, "charge_e": null, "moment_μB": 0.0, "atoms_near": "Ni 0.38 0.55 -2.41; Zr -2.78 -0.60 -0.37; Zr 2.30 1.62 -0.68; Zr 1.72 -1.60 -1.73; Zr -0.36 -1.84 2.27; Zr -1.95 1.20 1.88; Zr -1.42 2.24 -1.42; Zr 1.47 1.60 2.23; Zr 2.58 -1.22 1.41; Zr -0.82 -3.23 -0.65"}, "host_atoms_displaced_over_1_Å_at_the_start": {"Ni": 3, "Zr": 3}, "rise_in_the_cell's_pressure_on_insertion_GPa": 1.26, "estimated_change_at_a_relaxed_volume_eV": {"solution_energy": -0.06, "barrier": -0.03}, "at_the_top": {"neighbours": {"Ni": {"count": 3, "shortest_Å": 2.48, "mean_Å": 2.63}, "Zr": {"count": 7, "shortest_Å": 2.73, "mean_Å": 2.85}}, "charge_e": null, "moment_μB": 0.0, "atoms_near": "Ni -2.24 1.04 0.21; Ni 0.44 -2.53 -0.27; Zr -1.33 -0.46 -2.34; Zr 2.30 1.54 0.00; Zr -1.96 -1.40 1.46; Ni 0.92 1.12 -2.45; Zr -0.45 0.85 2.69; Zr 1.97 -1.07 1.76; Zr 2.30 -1.18 -1.37; Zr -0.77 2.64 -1.30"}, "moving_most_across_the_top": "Ni, 2.6 Å from the guest", "at_the_end": {"neighbours": {"Ni": {"count": 3, "shortest_Å": 2.4, "mean_Å": 2.57}, "Zr": {"count": 7, "shortest_Å": 2.78, "mean_Å": 2.9}}, "charge_e": 0.06, "volume_Å³": 15.5, "moment_μB": 0.0}, "jump_Å": 3.12, "neighbours_left_behind": 5, "other_atoms_that_moved_over_1_Å": ["Ni 3.2", "Zr 1.6", "Ni 1.3", "Ni 1.3"], "band": [[0.0, 0.0], [0.4, 0.17], [0.9, 0.45], [1.4, 0.55], [1.7, 0.47], [1.9, 0.58], [2.2, 1.01], [2.6, 1.13], [2.8, 1.17], [3.0, 1.09], [3.1, 0.95]], "other_bands'_tops_eV": ["1.38 (unfinished)", "1.76 (unfinished)", "1.95 (unfinished)", "2.13 (unfinished)"], "proposed_paths_that_gave_no_band": 1, "moved_with_spin": false, "rise_in_the_cell's_pressure_from_start_to_top_GPa": 0.27}}], "run_times": ["a search for paths on the learned potential PET-MAD-S 1.6 (101 atoms): 3,515 s on 16 vCPUs (AMD EPYC).", "r²SCAN relaxations and elastic bands in our DFT code, for a guest in a void, 15 runs (101 atoms): 44 to 111 s each on one H200.", "searches for saddles and their ends with the learned potential PET-MAD, and not DFT, 6 runs (101 atoms): 1,694 to 4,630 s each on 16 vCPUs (AMD EPYC, Intel Xeon).", "a search for paths on the learned potential PET-MAD-S 1.6, 3 runs (101 atoms): 916 to 2,076 s each on 4 vCPUs (AMD EPYC, Intel Xeon).", "searches for lower electronic states, and single points in r²SCAN, PBEsol and RPBE, in our DFT code, 8 runs (100 to 101 atoms): 43 to 139 s each on one H200.", "r²SCAN relaxation of an element's crystal in our DFT code (1 atoms): 6 s on 8 vCPUs (AMD EPYC).", "PBEsol relaxation of an element's crystal in our DFT code (1 atoms): 5 s on 8 vCPUs (AMD EPYC).", "RPBE relaxation of an element's crystal in our DFT code (1 atoms): 6 s on 8 vCPUs (AMD EPYC).", "searches for lower electronic states, and single points in r²SCAN, PBEsol and RPBE, in our DFT code, 2 runs (100 atoms): 48 to 51 s each on one H100."]}